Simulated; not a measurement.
{"film": "amorphous In–Ga oxide (In:Ga = 2:1)", "defect": "two H in an oxygen vacancy", "method": "Plane-wave PAW DFT in VASP 6.6.1, with the potentials In_d, Ga_d_GW, Zn, O and H, at 450 eV, in a periodic amorphous cell of about 72 metal atoms, made self-consistent at the one k-point (¼, ¼, ¼). Each run begins with a rough one in PBEsol, which in a charged cell gives a BRMIX warning, as it starts from neutral atoms. Every run is a single point at a structure that r²SCAN relaxed in our DFT code, in a cell that a learned potential had quenched. A defect's structure is a minimum from a search about one site. It needn't be the lowest there, nor its charge the stable one. The cell has one defect for about 100 O, and a uniform background cancels any charge. Its O are matched to the perfect film's by the least movement, which also names any vacant site, and a distance from the defect is from the nearest of that site and its H. r²SCAN and LAK are meta-GGAs, and HSE06 is a screened hybrid. A shift is a core electron's binding energy, as XPS sees it, less its element's mean in the perfect cell. An initial-state shift has no hole, and is that of the depth of r²SCAN's 1s level, for the metals too. A shift with the hole comes from the cost in total energy of taking an electron from one atom's O 1s, In 3d, Ga 2p or Zn 2p shell and out of the cell, while the valence electrons relax, without spin, and the atoms and the other core electrons are held. That cost less the 1s level's depth is set against its mean over eight O, or two atoms of that metal, drawn at random from the perfect cell, and the difference is added to the initial-state shift. A defect's cell is aligned with the perfect one on the levels of the half of the atoms that lie furthest from the defect. The atoms described are any hydroxyl's O, the nearest metal to any H on metal and, where electrons are trapped, the nearby metal or pair of metals whose spheres gain most s electrons in r²SCAN. Beside an H, those must also match the metals that hold the electrons in our DFT code. If that leaves no O or no metal, the most changed one is added, which is that within 4 Å whose 1s level the defect moves most, up or down. In, Ga and Zn count as bonded to O within 2.65, 2.35 and 2.5 Å, and to H within 2.45, 2.2 and 2.25, and H to O within 1.3.", "film's_making": "The film is modelled by 8 cubic, periodic and stoichiometric cells of 180 atoms, with no surface and no hydrogen of their own. A learned potential cooled each from a melt, at 10 K/ps from 1,900 to 700 K, at no pressure. r²SCAN relaxed the cells to zero pressure, though a cube keeps a shear stress of about 1 GPa, and aged them: it put a vacancy (neutral, and +2) or a proton at each O, or a hydride beside each metal atom, relaxed, undid that and relaxed again, and kept any form that was over 0.04 eV lower with no O–O or metal–metal bond. A wider search can still find lower ones. A sputtered or ALD film isn't made so, and its structure may differ.", "known_errors": "An initial-state shift can have the wrong sign beside a defect: in our first 450 or so defects, r²SCAN's hole added 0.4 to 1.0 eV at a hydroxyl, and took 0.3 to 1.0 eV from a metal with trapped electrons, 0.2 ± 0.1 from a hydride's metal and 0.1 ± 0.2 from an O beside a vacancy. Beside a charged defect that was alone, with no free carriers, the shifts would be roughly 0.2 eV higher for each positive charge and lower for each negative one, which can be 100% of them, and that isn't added. The few drawn atoms leave the zero of the shifts with a hole unsure by about 0.04 eV, or 8% of a shift of 0.5 eV. In five defects' cells, a cutoff of 600 eV or four k-points moved r²SCAN's shifts by at most 0.01 eV, or 2% of their mean size. Between gases, such shifts were within about 5% of those of PySCF with all electrons, though each metal had only two or three gases. No larger cell was tried, and no second code has repeated a film.", "lab_check": "Against hydroxyls' measured O 1s shifts in eight crystalline hydroxides and oxyhydroxides, r²SCAN's were 14% (0.16 eV) off on average, mostly too small, which passes our bar of 25%. LAK's and HSE06's were 12% off. In amorphous InGaZnO₄, ZnGa₂O₄ and ZnAl₂O₄, seven separations of O 1s from a metal's line, less the same in that metal's own oxide, were 92% (0.23 eV) off in r²SCAN, which misses that bar, though the sources themselves scatter by 0.1 to 0.3 eV. The shifts of metal–metal bonds in GaSe and InSe had the right sign and were 33% too small, but are too few for a test. No shift at a vacancy or a hydride was checked.", "series": "XPS shifts: pairs of H in oxygen vacancies in amorphous In–Ga oxide (In:Ga = 2:1)", "cell": {"name": "cell 3, site 81", "atoms_with_no_defect": "In48 Ga24 O108", "side_Å": 13.19, "film's_density_g/cm³": 6.44}, "charge": "0", "hydrogen_is": "two H on metals", "metals_about_the_vacant_site_in_the_perfect_film": "In2Ga2", "atoms_within_4_Å_of_the_defect_or_described_below,_by_their_numbers_in_this_cell,_xyz_in_Å": "the vacant site: 0.68 0.99 0.02; H 179: 0.00 0.00 0.00; H 180: 1.37 1.65 0.13; Ga 58: -1.34 0.83 -0.03; Ga 54: 1.73 1.24 1.67; In 7: 2.58 2.20 -1.29; In 19: 1.33 -1.13 -1.34; O 131: 2.09 -1.33 0.54; O 102: 1.37 2.92 2.34; O 151: 0.68 0.00 2.57; O 86: -1.47 1.29 -1.81; O 95: -2.63 -0.44 0.31; O 87: 3.54 1.00 1.61; O 119: 3.06 0.22 -1.56; O 88: 1.07 2.95 -2.45; O 178: -1.73 2.10 1.32; Ga 67: 1.16 -1.79 2.06; O 137: -0.38 -2.06 -2.15; O 170: 2.67 4.25 -0.72; O 72: 0.79 0.16 -3.14; O 113: -0.38 -2.68 1.80; Ga 69: -0.54 3.26 2.37; O 129: -0.30 4.45 0.99; In 25: -2.38 -1.89 1.77; In 43: 1.68 5.06 1.09; In 3: 4.15 -0.67 0.44; Ga 64: -0.21 1.99 -3.39; Ga 70: -0.96 -0.85 -3.45; Ga 57: -0.70 0.26 3.91", "atoms": [{"line": "O 1s of atom 113", "is": "the most changed O within 4 Å", "neighbours_(and_how_many_O_each_metal_has)": "Ga at 1.80 Å (4 O), In at 2.15 Å (6 O), In at 2.16 Å (6 O)", "from_the_defect_Å": 3.25, "in_the_perfect_film": "Ga at 1.82 Å (4 O), In at 2.12 Å (5 O), In at 2.12 Å (6 O)", "moved_from_there_Å": 0.31, "initial-state_shift_in_r²SCAN_eV": -0.16, "of_which_the_change_from_the_perfect_film_eV": -0.44, "shift_with_the_hole_eV": {"r²SCAN": 0.08, "LAK": 0.09, "HSE06": 0.07}}, {"line": "Ga 2p of atom 58", "is": "the nearest metal to an H on metal", "neighbours": "O at 1.83, 1.85 and 1.90 Å; H at 1.58 Å; nearest metal Ga at 3.01 Å", "from_the_defect_Å": 1.58, "in_the_perfect_film": "O at 1.84, 1.86, 1.87 and 1.87 Å; nearest metal Ga at 3.11 Å", "moved_from_there_Å": 0.3, "initial-state_shift_in_r²SCAN_eV": 0.33, "of_which_the_change_from_the_perfect_film_eV": -0.17, "shift_with_the_hole_eV": {"r²SCAN": 0.25, "LAK": 0.21, "HSE06": 0.28}}, {"line": "Ga 2p of atom 54", "is": "the nearest metal to an H on metal", "neighbours": "O at 1.82, 1.85 and 1.86 Å; H at 1.63 Å; nearest metal Ga at 3.10 Å", "from_the_defect_Å": 1.63, "in_the_perfect_film": "O at 1.84, 1.85, 1.85 and 1.89 Å; nearest metal Ga at 3.03 Å", "moved_from_there_Å": 0.31, "initial-state_shift_in_r²SCAN_eV": 0.51, "of_which_the_change_from_the_perfect_film_eV": 0.23, "shift_with_the_hole_eV": {"r²SCAN": 0.39, "LAK": 0.37, "HSE06": 0.42}}], "other_atoms_within_4_Å": {"columns": "the atom (and its neighbours), its distance from the defect in Å, its initial-state shift in r²SCAN, and the change in that from the perfect film, in eV", "rows": ["In 7 (4 O and 1 H, was 5 O) 1.95 0.40 -0.12", "In 19 (5 O and 1 H, was 6 O) 2.20 0.34 0.08", "O 131 (In2Ga) 2.54 0.10 0.09", "O 102 (In2Ga2, was InGa2) 2.55 0.45 0.11", "O 151 (Ga3) 2.65 0.58 0.01", "O 86 (Ga3) 2.67 0.24 -0.18", "O 95 (In2Ga) 2.68 -0.04 -0.32", "O 87 (In2Ga) 2.70 0.23 -0.20", "O 119 (In4) 2.79 0.20 -0.13", "O 88 (In2Ga) 2.91 -0.23 0.03", "O 178 (Ga3) 2.95 0.81 -0.08", "Ga 67 (4 O) 2.96 -0.26 -0.16", "O 137 (In3Ga, was In2Ga) 3.01 0.45 0.07", "O 170 (In3Ga) 3.03 0.11 -0.04", "O 72 (In2Ga2, was In3Ga2) 3.24 0.19 0.06", "Ga 69 (5 O) 3.35 -0.07 0.01", "O 129 (In2Ga) 3.37 -0.71 0.00", "In 25 (6 O) 3.52 -0.10 -0.14", "In 43 (6 O) 3.55 0.34 0.12", "In 3 (6 O) 3.64 -0.29 -0.06", "Ga 64 (6 O) 3.66 -0.31 0.00", "Ga 70 (5 O) 3.68 0.33 -0.04", "Ga 57 (4 O, was 5 O) 3.98 -0.15 0.03"]}, "initial-state_shifts_in_r²SCAN_of_the_cell's_107_O": {"mean_change_from_the_perfect_film_of_the_14_within_4_Å_eV": -0.07, "greatest_eV": {"here": 1.19, "at_the_same_sites_in_the_perfect_film": 1.18}, "number_over_+0.8_eV": {"here": 3, "at_the_same_sites_in_the_perfect_film": 3}}, "mean_seconds_for_one_hole_on_16_vCPUs,_with_the_last_two_starting_from_r²SCAN's_orbitals": {"the start in PBEsol": 244, "r²SCAN": 394, "LAK": 624, "HSE06": 2455}, "run_times": ["r²SCAN ground state, with core levels and field gradients, in VASP, 2 runs (180 to 181 atoms): 648 to 1,109 s each on 16 vCPUs (AMD EPYC).", "single points with a core hole in r²SCAN, then LAK, then HSE06, in VASP, 3 runs (181 atoms): 3,317 to 4,143 s each on 16 vCPUs (AMD EPYC).", "LAK ground state, with core levels and field gradients, in VASP (181 atoms): 1,010 s on 16 vCPUs (Intel Xeon).", "HSE06 ground state, with core levels and field gradients, in VASP (181 atoms): 2,280 s on 16 vCPUs (AMD EPYC)."]}